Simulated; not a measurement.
{"material": "amorphous Ge₂₈Sb₁₇Se₅₅", "nominal_atomic_percent": {"Ge": 28.0, "Sb": 17.0, "Se": 55.0}, "how_its_cells_were_made": "A learned potential (a NEP) cooled 6 melts of about 100 atoms (starting temperature 1200 K) at 0.7 K/ps, under 0.3 GPa, and another, PET-MAD, annealed them. VASP, in r²SCAN+rVV10 without spin, then relaxed each glass's atoms and volume at 0 K. The melts were cooled under a load, which was chosen to bring six trial glasses near their measured densities. So fast a quench leaves more disorder than a real glass has, and the composition may really crystallise or unmix.", "cell": "Number 6 of 6. One cell's values scatter about the glass's.", "atoms_in_the_cell": {"Ge": 29, "Sb": 18, "Se": 57}, "structure": {"method": "A learned potential's quench, last relaxed in r²SCAN+rVV10 by our DFT code.", "cubic_cell_side_angstrom": 14.352, "positions_angstrom": {"Ge": [[2.4, 0.74, 7.53], [8.92, 9.49, 0.24], [3.17, 11.69, 6.31], [0.2, 5.74, 11.19], [7.36, 11.86, 11.41], [5.37, 10.62, 0.62], [13.64, 13.96, 6.17], [11.66, 4.8, 6.25], [12.53, 0.67, 12.99], [13.02, 4.47, 0.59], [8.83, 4.48, 0.96], [3.01, 8.08, 2.52], [10.83, 8.93, 3.21], [0.93, 12.29, 5.25], [4.06, 8.89, 8.54], [4.34, 11.4, 4.09], [13.61, 10.64, 2.29], [2.74, 11.94, 2.29], [11.78, 0.3, 9.32], [11.26, 8.27, 5.61], [3.35, 6.26, 5.27], [1.62, 9.01, 11.97], [13.05, 6.7, 9.45], [5.87, 9.77, 11.51], [8.6, 0.44, 11.3], [9.8, 11.22, 11.84], [13.71, 2.16, 3.43], [9.93, 2.97, 8.92], [8.03, 4.65, 11.28]], "Sb": [[6.56, 6.25, 6.34], [13.96, 7.98, 5.95], [4.56, 12.64, 8.96], [1.56, 3.07, 0.31], [5.18, 4.09, 0.73], [11.08, 7.93, 12.2], [13.81, 9.22, 8.67], [0.13, 5.88, 3.15], [4.77, 2.83, 3.29], [8.6, 2.0, 14.31], [1.29, 2.59, 10.64], [5.93, 1.89, 9.28], [8.84, 2.09, 3.95], [8.38, 8.94, 8.45], [0.97, 12.76, 12.43], [5.85, 1.77, 13.48], [8.73, 11.19, 4.86], [6.74, 13.97, 6.21]], "Se": [[7.64, 11.41, 8.95], [2.33, 5.01, 10.57], [3.03, 5.25, 0.04], [2.52, 1.62, 12.77], [14.06, 10.6, 11.82], [10.86, 9.77, 10.28], [13.51, 3.67, 11.8], [12.33, 0.29, 4.3], [13.6, 5.26, 7.57], [6.94, 5.86, 0.21], [9.66, 2.73, 11.92], [4.95, 8.8, 13.55], [8.46, 8.05, 12.74], [5.22, 9.5, 2.79], [4.04, 12.59, 0.38], [3.02, 1.52, 1.9], [12.37, 12.82, 7.81], [8.66, 4.63, 3.36], [10.93, 10.6, 13.95], [1.7, 8.08, 9.45], [10.34, 10.13, 6.87], [12.26, 2.29, 1.42], [13.66, 10.47, 4.86], [0.11, 7.24, 13.0], [10.66, 2.69, 6.51], [10.84, 6.19, 10.21], [10.79, 5.56, 0.14], [13.75, 13.44, 0.02], [7.8, 4.31, 8.82], [6.82, 1.37, 2.29], [10.82, 13.45, 11.48], [3.57, 14.15, 5.68], [1.99, 13.29, 8.99], [3.59, 2.67, 8.2], [10.62, 11.32, 3.12], [8.99, 0.61, 8.86], [5.36, 6.1, 4.0], [1.63, 9.93, 1.46], [2.57, 8.48, 4.96], [0.94, 13.27, 3.03], [9.95, 6.45, 6.42], [1.97, 4.47, 4.55], [6.23, 12.84, 3.83], [5.74, 3.45, 11.45], [13.95, 0.11, 10.94], [6.97, 2.18, 5.79], [5.04, 14.32, 10.88], [0.3, 1.65, 6.94], [12.38, 4.59, 3.98], [3.8, 10.81, 10.62], [4.17, 6.11, 7.52], [9.26, 13.58, 5.62], [7.56, 11.46, 0.37], [12.68, 8.31, 1.88], [5.79, 7.81, 10.1], [8.8, 8.16, 2.23], [6.72, 8.83, 6.34]]}}, "density": {"method": "The volume that VASP's r²SCAN+rVV10 gave after the learned potential's quench.", "known_error": "It was about 4% under the measured density in 32 chalcogenide glasses and films.", "g_per_cm3": 4.94}, "thermal_conductivity": {"method": "Calculated by the harmonic theory of Allen and Feldman, in r²SCAN+rVV10 without spin, by our plane-wave PAW DFT code. That relaxed the cell's atoms again at its volume, to 0.003 eV/Å, and found its force constants by perturbation theory, at 300 eV and Γ. They were interpolated to 4×4×4 wavevectors, with the long-ranged forces of the Born charges. A mode's diffusivity sums its couplings to the others by the heat flux, and we gave that sum's delta function a Gaussian's standard deviation of 0.35 meV, which is four spacings of the lower half of the modes. The modes have Bose–Einstein statistics, and the structure is frozen at every temperature. Anharmonicity, the long free paths of sound waves, any electrons' heat and a film's interfaces are left out.", "known_error": "It usually reads low, and it failed its check on changes. For about 35 chalcogenide glasses and films at room temperature, it gave a median of about 0.75 of the measured value, and 0.6 to 1.15 for eight in ten. Most bulk selenides read about 0.7, as did Ge₂Sb₂Te₅, the best-measured film, while one laboratory's films and two Te-rich glasses mostly read high. It followed the changes among bulk Ge–Ga–Se glasses, but among like tellurides it did worse than assuming none. Other temperatures are unchecked, and many such glasses soften or crystallise below 600 K.", "at_300_k_w_per_m_k": 0.174, "along_x_y_and_z_at_300_k_w_per_m_k": [0.191, 0.154, 0.178], "by_temperature_w_per_m_k": {"100 K": 0.155, "150 K": 0.166, "200 K": 0.171, "250 K": 0.173, "300 K": 0.174, "400 K": 0.175, "500 K": 0.176, "600 K": 0.176}}, "dielectric_response": {"method": "Perturbation theory in r²SCAN+rVV10 by our DFT code, on one shifted k-point, with the ions' part from the harmonic modes at Γ. One soft mode can dominate that part in a cell.", "known_error": "These weren't checked against measurements, and defect levels in a quenched cell's gap can inflate them. In 99 chalcogenide cells the electronic constant was a median 6% above that of a method in VASP, and the static one 9%. In this cell, the program warned that the k-points may be too few for this response.", "electronic_dielectric_constant": 10.7, "static_dielectric_constant": 22.2, "mean_born_charges_e": {"Ge": 2.1, "Sb": 2.62, "Se": -1.9}}, "run_times": ["r²SCAN+rVV10 relaxation, perturbation theory with a field and Allen–Feldman sums in our DFT code (104 atoms): 1,417 s on 16 vCPUs (AMD EPYC)."]}